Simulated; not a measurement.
{"formula": "Sr2NiSn6", "space_group": "Amm2", "property": "relaxed structure and formation energy", "method": {"name": "r²SCAN", "program": "dft", "known_error": "On alloys and other crystals with few anions or none in our tests, it missed measured formation enthalpies by 0.05 eV per atom and volumes by 1.5% on average. Its competing phases and elements may have used any of our builds. Put on one zero, their energies agreed within 0.13 meV per atom in nine of ten, but about one magnetic run in fifty ended in another state."}, "notes": ["A learned potential took the relaxation's first steps, and DFT finished it. No distortion of lower symmetry was looked for, except any that an order of spins or orbitals brings, so the crystal may be unstable against one.", "The values with spin–orbit coupling rest on a further run, with no atom moved. All the others leave it out.", "The hull is built from a list of measured and predicted phases of these elements, in the same method. Most of those were relaxed by a learned potential and then loosely by DFT, which in a few left the potential's cell as it was.", "In our tests the cohesive energies of 22 transition metals missed by 0.4 eV per atom on average, and a compound carries its elements' errors in proportion.", "The states at the Fermi level are averaged over about 0.1 eV.", "A label such as Sr1 counts that element's sites, in the structure's order.", "The formation energy is relative to fcc Sr (ferromagnetic in r²SCAN, unlike the real metal; the moments lower that metal by about 8 meV per Sr atom), ferromagnetic fcc Ni and grey Sn.", "r²SCAN puts grey tin, the reference for Sn, about 0.1 eV per atom too far below white tin, the metal (against the real difference in Mehl et al., arXiv:2010.07168). So a metal's formation energy can be about 0.1 eV too high for each Sn atom, as our fit to measured intermetallics also finds, with a wide scatter. That changes its energy above the hull only where elemental Sn is a competing phase."], "values": {"formation_energy_eV_per_atom": -0.403, "energy_above_hull_meV_per_atom": 46, "cohesive_energy_eV_per_atom": 3.49, "band_gap_eV": 0.0, "states_at_fermi_level_per_eV_per_atom": 0.39, "unenhanced_sommerfeld_coefficient_mJ_per_K2_per_mol_of_atoms": 0.93, "density_g_per_cm3": 6.22, "volume_Å3_per_atom": 28.05, "magnetic_order": "none", "formation_energy_with_spin_orbit_eV_per_atom": -0.404, "band_gap_with_spin_orbit_eV": 0.0, "states_at_fermi_level_with_spin_orbit_per_eV_per_atom": 0.39, "dimensions_of_bonding": 3, "is_polar": true, "nearest_neighbours_Å": {"Ni–Sn": 2.54, "Sn–Sn": 2.85, "Sr–Sn": 3.37}, "neighbours": {"Sr1": "10 Sn at 3.37 to 3.67 Å and 4 Ni at 3.49 Å", "Sr2": "10 Sn at 3.43 to 3.79 Å", "Ni": "5 Sn (1 at 2.54, 2 at 2.57 and 2 at 2.59 Å) and 4 Sr at 3.49 Å", "Sn1 and Sn3": "2 Ni at 2.57 to 2.59 Å (121 to 122° apart), 5 Sn at 2.88 to 3.18 Å and 2 Sr at 3.48 to 3.51 Å", "Sn2 and Sn4": "5 Sn at 2.88 to 3.18 Å and 2 Sr at 3.54 to 3.55 Å", "Sn5": "1 Ni at 2.54 Å, 2 Sn at 2.85 Å and 6 Sr (4 at 3.37 and 2 at 3.79 Å)", "Sn6": "2 Sn at 2.85 Å (103° apart) and 6 Sr (4 at 3.43 and 2 at 3.67 Å)"}, "lowest_mixture_of_other_formulas": [{"formula": "SrSn2", "space_group": "P6_3mc", "share_of_atoms": 0.667, "formation_energy_eV_per_atom": -0.604, "structure_is_by_analogy": true}, {"formula": "NiSn", "space_group": "P6_3/mmc", "share_of_atoms": 0.222, "formation_energy_eV_per_atom": -0.21}, {"formula": "Sn", "share_of_atoms": 0.111}], "energy_above_that_mixture_meV_per_atom": 46}, "structure": {"cell": {"a": 4.532, "b": 4.472, "c": 24.915}, "sites": [["Sr", "2a", 0, 0, 0], ["Sr", "2a", 0, 0, 0.3332], ["Ni", "2b", 0.5, 0, 0.5572], ["Sn", "2a", 0, 0, 0.6072], ["Sn", "2a", 0, 0, 0.7229], ["Sn", "2b", 0.5, 0, 0.1077], ["Sn", "2b", 0.5, 0, 0.2236], ["Sn", "2b", 0.5, 0, 0.4553], ["Sn", "2b", 0.5, 0, 0.8842]], "relaxed_in": "r²SCAN", "before_relaxation": {"source": "a calculated one from the Alexandria database", "space_group": "Amm2", "cell": {"a": 4.573, "b": 4.524, "c": 24.857}, "sites": [["Sr", "2a", 0, 0, 0], ["Sr", "2a", 0, 0, 0.3351], ["Ni", "2b", 0.5, 0, 0.5572], ["Sn", "2a", 0, 0, 0.6084], ["Sn", "2a", 0, 0, 0.7254], ["Sn", "2b", 0.5, 0, 0.1087], ["Sn", "2b", 0.5, 0, 0.2264], ["Sn", "2b", 0.5, 0, 0.4545], ["Sn", "2b", 0.5, 0, 0.882]]}}, "notes_on_the_results": {"notes": ["Another structure of this formula, one from Alexandria in space group P-3m1, lies 15 meV per atom above the crystal.", "No lower state came from starting with parallel or opposed spins."]}, "run_times": {"relaxation_and_ground_state": ["The learned potential PET-OMat, first guess at the structure, which DFT may not use (9 atoms): 8 s on 4 vCPUs (Intel Xeon).", "r²SCAN single point, 6 runs (9 atoms): from 11 s (160 k-points, light settings) to 50 s (160 k-points, spin-polarised, light settings) on 4 vCPUs, summing to 3.1 min.", "r²SCAN single point, 4 runs (18 atoms, spin-polarised, light settings): from 27 s to 40 s (both of those: 80 k-points) on 16 vCPUs (Intel Xeon), summing to 2.3 min.", "r²SCAN relaxation (9 atoms, 160 k-points, 6 steps): 11 s on 16 vCPUs (Intel Xeon).", "r²SCAN single point with band energies (9 atoms, 243 k-points, bands at 182 k-points): 8 s on 16 vCPUs (AMD EPYC).", "r²SCAN single point with density of states (9 atoms, 100 k-points, 800-point k-mesh for the density of states): 22 s on 16 vCPUs (Intel Xeon).", "r²SCAN+SOC single point with density of states (9 atoms, 100 k-points, 800-point k-mesh for the density of states): 74 s on 16 vCPUs (Intel Xeon).", "Together these used 80 vCPU-minutes."]}}